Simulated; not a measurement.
{"formula": "Lu2ZnO4", "space_group": "Fd-3m", "property": "band gap under pressure", "method": {"name": "r²SCAN, from cells of slightly less and more volume with the shape and atoms relaxed, at 0 K", "program": "dft", "known_error": "In our tests of r²SCAN on nine mostly stiff crystals without moments, the gap's dE/d ln V was on average 1.0 eV from the measured one and its dE/dP 7 meV per GPa, though a soft crystal's error per GPa can be many times that."}, "notes": ["The remaining notes are on the crystal's structure and ground state.", "The gap in r²SCAN is typically 20 to 30% too narrow, by our tests."], "caution": "Some of these results are doubtful; see the notes after them.", "values": {"gap_slope_with_pressure_meV_per_GPa": null, "gap_slope_with_log_volume_eV": null, "least_direct_gap_slope_with_log_volume_eV": null, "hydrostatic_bulk_modulus_GPa": 144}, "structure": {"origin_choice": 2, "cell": {"a": 9.089}, "sites": [["Lu", "16c", 0, 0, 0], ["Zn", "8b", 0.375, 0.375, 0.375], ["O", "32e", 0.2439, 0.2439, 0.2439]], "relaxed_in": "r²SCAN", "starting_structure": "a guess, made by putting other elements into a structure that a learned potential had relaxed, and scaling its cell"}, "ground_state": {"method": "r²SCAN", "program": "dft", "energy_above_hull_meV_per_atom": 140, "band_gap_eV": 2.84, "magnetic_order": "none"}, "notes_on_the_results": {"notes": ["With 2% less and more volume (steps of 0.02 in ln V), and the shape and atoms relaxed, the pressure changes by +3.00 and −2.74 GPa, which is a bulk modulus of 144 GPa.", "The r²SCAN gap changes by +27 meV when squeezed and by −38 meV when stretched. Those make no single slope. The squeezed side alone gives a dE/d ln V of −1.37 eV and the stretched side −1.92, and neither counts as a result.", "The least direct gap changes by +27 meV when squeezed and by −38 meV when stretched. Those make no single slope. The squeezed side alone gives a dE/d ln V of −1.37 eV and the stretched side −1.92, and neither counts as a result."]}, "run_times": {"this_property": ["r²SCAN relaxation in a fixed cell, 3 runs (14 atoms, 6×6×6 k-mesh): from 8 s (1 step) to 17 s (3 steps) on 4 vCPUs (AMD EPYC), summing to 42 s.", "r²SCAN single point with band energies, 3 runs (14 atoms, 4×4×4 k-mesh, bands at 22 k-points): 9 to 10 s each on 4 vCPUs (AMD EPYC), summing to 29 s.", "Together these used 4.7 vCPU-minutes."]}}